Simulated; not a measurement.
{"material": "amorphous Si oxynitride with 95% N", "nominal_atomic_percent": {"N": 54.68, "O": 2.88, "Si": 42.45}, "how_its_cells_were_made": "The learned potential PET-MAD-S 1.6 cooled 6 melts of about 99 atoms (starting temperature 3500 to 4100 K) at 77 to 90 K/ps, with its pressure corrected to DFT's, to 45% of their starting temperature, and then to 300 K in a few ps. VASP, in r²SCAN+rVV10 without spin, then relaxed each glass's atoms and volume at 0 K. Springs kept the hot anions from pairing. So fast a quench leaves more disorder than a real glass has, and the composition may really crystallise or unmix.", "cells": 6, "density": {"method": "The volume that VASP's r²SCAN+rVV10 gave after the learned potential's quench.", "known_error": "It was 4% from the measured density (root mean square) in 45 oxide glasses and dense films.", "g_per_cm3": 3.06}, "thermal_conductivity": {"method": "Calculated by the harmonic theory of Allen and Feldman, in r²SCAN+rVV10 without spin, by our plane-wave PAW DFT code. That relaxed each cell's atoms again at its volume, to 0.003 eV/Å, and found its force constants by perturbation theory, at 500 eV and Γ. They were interpolated to 4×4×4 wavevectors, with the long-ranged forces of the Born charges. A mode's diffusivity sums its couplings to the others by the heat flux, and we gave that sum's delta function a Gaussian's standard deviation of 1.9 meV, which is four spacings of the lower half of the modes. The modes have Bose–Einstein statistics, and the structure is frozen at every temperature. Anharmonicity, the long free paths of sound waves, any electrons' heat and a film's interfaces are left out.", "known_error": "It usually reads low, and it failed its check on films. For about 55 bulk oxide glasses at room temperature, it gave a median 0.8 of the measured value, and 0.65 to 1.1 for eight in ten. About a quarter of those were measured as diffusivities, which we multiplied by our own heat capacities. For 19 oxide and nitride films the median was 0.8 too, but that range was 0.5 to 1.6, and it predicted the changes between one laboratory's films no better than assuming none. In–Zn and In–Ga–Zn oxides read 0.45 to 0.75, and no oxide of Hf or Zr could be checked. Other temperatures are nearly unchecked, and the cold values can be much lower still, as Si₃N₄'s was at 100 K.", "numerical_tests": "In tests on three to fourteen oxide cells each, other k-points, a higher cutoff or HSE06 moved the value at 300 K by under 2%. Twice the atoms moved Al₂O₃'s by 2%, and SiO₂'s by −1 ± 8%. VASP's force constants, with our own sum, agreed within 3% in two cells.", "cautions": ["Some of these results are doubtful; see the notes after them."], "at_300_k_w_per_m_k": 1.49, "its_standard_error_over_the_cells": 0.02, "by_cell_at_300_k_w_per_m_k": {"1": 1.48, "2": 1.49, "3": 1.52, "4": 1.47, "5": 1.58, "6": 1.4}, "thermal_diffusivity_at_300_k_mm2_per_s": 0.716, "by_temperature_w_per_m_k": {"100 K": 0.516, "150 K": 0.86, "200 K": 1.13, "250 K": 1.34, "300 K": 1.49, "400 K": 1.7, "500 K": 1.83, "600 K": 1.91}, "notes_on_the_results": {"cautions": ["In cells 1 and 3, halving or doubling the Gaussian changes the value at 300 K by 10%.", "In every cell, halving or doubling the Gaussian changes the value at 100 K by 17 to 25%."]}}, "minimum_thermal_conductivity": {"method": "Cahill and Pohl's formula, for comparison, with the speeds of sound from Voigt's averages of VASP's r²SCAN+rVV10 elastic constants. For those a learned potential proposed how the ions follow a strain.", "known_error": "For about 75 oxides and nitrides, the value at 300 K was a median 1.0 times the measured one, and 0.7 to 1.6 for eight in ten. Such cells' Young's moduli average about a fifth under the measured ones, so the speeds are probably a tenth low.", "longitudinal_and_transverse_speeds_km_per_s": [10.1, 5.82], "at_300_k_w_per_m_k": 1.6, "at_high_temperature_w_per_m_k": 2.5}, "thermodynamics": {"method": "Our harmonic sums over the same r²SCAN+rVV10 modes of our DFT code, at constant volume.", "known_error": "They weren't checked against measurements. They leave out anharmonicity, expansion, the glass transition and the configurational entropy.", "heat_capacity_j_per_g_k": {"100 K": 0.152, "150 K": 0.302, "200 K": 0.444, "250 K": 0.572, "300 K": 0.681, "400 K": 0.845, "500 K": 0.954, "600 K": 1.03}, "vibrational_entropy_at_300_k_j_per_k_and_mole_of_atoms": 9.8, "zero_point_energy_mev_per_atom": 112.0}, "vibrations": {"method": "Our sums over the same harmonic r²SCAN+rVV10 modes and Allen–Feldman diffusivities of our DFT code, with the cells pooled. A participation ratio is 1 where all atoms share a mode's energy equally.", "known_error": "They weren't checked against measurements. In four cells of various glasses, VASP's wavenumbers agreed within about 5 cm⁻¹ (root mean square). So small a cell describes the lowest band poorly, and overstates a localised mode's participation ratio.", "columns": ["per cent of the modes", "their mean diffusivity in mm²/s", "per cent of the conductivity at 300 K", "their mean participation ratio at Γ", "per cent of the infrared intensity at Γ, by the Born charges of every cell"], "by_wavenumber_per_cm": {"0 to 100": [0.7, 3.805, 6.4, 0.02, 0.1], "100 to 200": [6.1, 1.232, 18.3, 0.46, 0.3], "200 to 300": [11.2, 0.858, 21.7, 0.5, 0.9], "300 to 400": [13.5, 0.783, 21.5, 0.51, 2.6], "400 to 500": [12.4, 0.656, 14.4, 0.48, 6.2], "500 to 600": [8.6, 0.57, 7.3, 0.45, 5.8], "600 to 700": [9.1, 0.427, 4.7, 0.4, 6.2], "700 to 800": [8.4, 0.21, 1.7, 0.28, 17.4], "800 to 900": [10.0, 0.22, 1.6, 0.27, 31.1], "900 to 1000": [9.3, 0.246, 1.3, 0.26, 16.4], "1000 to 1100": [6.3, 0.271, 0.7, 0.2, 8.1], "1100 to 1200": [3.2, 0.209, 0.2, 0.1, 3.4], "1200 to 1300": [1.0, 0.047, 0.0, 0.03, 1.3], "1300 to 1400": [0.2, 0.028, 0.0, 0.02, 0.3], "1400 to 1500": [0.1, 0.002, 0.0, 0.03, 0.0]}}, "dielectric_response": {"method": "Perturbation theory in r²SCAN+rVV10 by our DFT code, on a shifted 2×2×2 mesh, with the ions' part from the harmonic modes at Γ. One soft mode can dominate that part in a cell, so these are medians over every cell.", "known_error": "These weren't themselves checked against measurements. In 356 oxide cells both constants were a median 2% above those of a method in VASP, whose static constant erred by about 25% against measured oxides. That one was 1.6 to 1.8 times too high for five of nine films with much La or Zr, and only 0.4 to 0.6 of the four highest measured constants, those of Nb₂O₅, SrTa₂O₆, LaLuO₃ and a bismuth borate.", "electronic_dielectric_constant": 4.1, "static_dielectric_constant": 8.48, "mean_born_charges_e": {"N": -2.46, "O": -2.09, "Si": 3.31}}, "run_times": ["r²SCAN+rVV10 relaxation, perturbation theory with a field and Allen–Feldman sums in our DFT code, 6 runs (99 to 101 atoms): 303 to 499 s each on 16 vCPUs (AMD EPYC)."]}